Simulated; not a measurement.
{"title": "SiH₂ leaving (*GeH)(*Si)₂SiH, with its neighbour's H, on Si₀.₅Ge₀.₅(100)-(2×1), with one H on each dimer atom, at site 6", "sort": "elimination of a divalent product", "process": "chemical etching, by neutral molecules or atoms in a vacuum, with no ions, light or solvent", "equation": "(*GeH)(*Si)₂SiH → the surface without it + SiH₂(g)", "notation": "A star marks an atom that is bound to the rest of the solid, a dot a dangling bond, and (g) one molecule or atom in the gas.", "surface": "Si₀.₅Ge₀.₅(100)-(2×1), with one H on each dimer atom.", "series": [{"series": "A surface atom takes its neighbour's end group and leaves with two (the atom's end groups: H; the atom's bonds to the solid: 3; the group that moves: H)", "what_changes": "the surface and its site", "here": "Si₀.₅Ge₀.₅(100)-(2×1), with one H on each dimer atom; site 6; (*GeH)(*Si)₂SiH"}], "method": {"slab": "The slab was cut from the bulk crystal, with 7 atomic layers and an H-capped back. The lowest 2 layers and their H are held. For this record DFT relaxed all but the 32 held atoms of the slab's 80 (Ge₂₈Si₂₈H₂₄), in a periodic cell of 11.07 by 11.07 Å at 90° (1.22 nm²) that is 25 Å high. The cell's sides and the held atoms' places were set beforehand, with our DFT code, another plane-wave PAW code.", "dft": "Plane-wave PAW DFT in VASP 6.6.1, with a cutoff of 500 eV, a 2×2 mesh of k-points shifted from Γ by 0.5 and 0.5 of a step, Gaussian smearing of 0.01 eV and a dipole correction. Each gas is one molecule in a box, at the same cutoff. The PAW datasets are VASP's Ge_GW, Ge_d, H_GW and Si, whose projectors are applied in real space on slabs. Of an element's two, the one with the d shell as valence is for its atoms in the bonds that the search named, those that leave, those bound to N, O or F before the step, and a gas's. Structures were converged on r²SCAN+rVV10's own forces, to 0.03 eV/Å unless a doubt says otherwise, by our optimiser, in which a learned potential only chooses the next point. Each energy is then a single point from a fresh start, with its total moment held at a whole number. Where a closed shell on a slab had orbitals that polarise easily, or a narrow gap, a start with opposed moments was tried too, and a triplet if that won, if the gap was narrow or, in r²SCAN+rVV10, if one atom had filled and empty levels close together. A molecule with a small gap was tried at other total moments. Other methods began from r²SCAN+rVV10's moments, and on a slab kept an open shell's total. The lowest state is given, and that search can miss a lower one. The values in HSE06-D3(BJ), rev-vdW-DF2 and RPBE are such single points on r²SCAN+rVV10's structures, and not those methods' own minima or saddles. RPBE has no dispersion term, so can put a state that dispersion binds, as it does a large adsorbed molecule, far too high. Short launches in RPBE start each run, seed its spins, and print the charges of r²SCAN+rVV10's orbitals, which they then hold still. Their energies and forces, of which VASP can warn, aren't used. HSE06's exact exchange is on VASP's coarser grid (PRECFOCK = Fast), which by an estimate puts about 1% of such cases off by 0.02 to 0.05 eV, or over 10% of a small value.", "search": "Paths were searched with the potential PET-MAD (PET-MAD-S 1.6, learned from r²SCAN without spin), with D3(BJ) added. From 3 choices of reacting atoms it relaxed 283 poses with the bonds half made, tried to climb from 7 of them to saddles, and drove the bonds from 30 other starts, and found 19 paths, repeats included. The choices were of these sorts: directly; with the two other neighbours drawn together; with the giver drawn towards the vacancy. 5 of the lowest paths were then tried in DFT. The record gives the lowest, preferring those without side reactions. Each saddle has a negative curvature in DFT, and was followed down on both sides. A lower path, or another reaction altogether, may exist. Beside those counts, a second search from 24 new starts, with another learned potential, offered DFT no further path. The lowest product was also sought by a second search, from new starts.", "zero_point_terms": "They are harmonic, from the vibrations of 16 atoms at and around the reacting bonds, with all the others held. DFT's are from central differences of 0.03 Å, which soften the turning of an X–H, so that a free H₂'s or HF's reads up to about 200i cm⁻¹. "}, "known_errors": ["Against seven measured activation energies of eliminations from silanes, halodisilanes and germanes in the gas, r²SCAN+rVV10 with zero-point terms was off by 0.18 eV on average (8%), and missed our mark on the changes between like reactions (0.28 eV off, or about 100% of their mean size). On those molecules ωB97M-V (7%) and CCSD(T) (5%) met our marks. Taking SiF₂, SiCl₂, GeCl₂ or GeBr₂ out of a whole dimer on a perfect (100) terrace needed about twice the energy that their measured desorption temperatures imply (2.1 eV or 93% more, for an assumed prefactor of 10¹⁴ per second), which missed our mark, so a real face probably loses them by another route. These checks, and any counts of repeated searches, are from calculations in our DFT code, another code. The quickest 26 of 28 steps that were searched afresh in both codes had the same sort of outcome, though in one a search found only a part of the path. Their r²SCAN+rVV10 barriers and other energies differed by a mean 0.018 eV (under 2%), and by at most 0.05 eV but for two reaction energies (0.13 and 0.28 eV), whose searches probably found different products. The other 2 weren't compared.", "In a random 44 steps with a whole barrier, a harder search from another seed moved that by a mean 0.04 eV (3%), and lowered no highest saddle by over 0.05 eV, but in two it found only a barrier 0.3 or 0.5 eV (5 or 48%) higher. Of eight with a partial or stray path, it lowered one by 1.05 eV (75% of those barriers' mean). Of 11 with no barrier, it gave a saddle in one. ", "Energies are electronic ones, extrapolated to no smearing, with no zero-point, thermal or entropy terms and no spin–orbit coupling. They hold for this slab and coverage, and the slab's size wasn't varied for this case."], "doubts": ["This takes an atom from a perfect terrace, and leaves its neighbour stranded beside the vacancy. On a real face that neighbour can move away, and atoms at steps and defects can leave first, which weren't calculated.", "The alloy is one random arrangement, with each layer half Ge and every dimer Si–Ge, whereas Ge gathers at a real face.", "Some of these results are doubtful; see the notes after them."], "reacting_bonds": {"mechanism_searched": "The reacting Si atom takes H from a neighbour to which it's bonded, and parts from all three of its neighbours.", "site_and_mechanism": "directly", "bonds_to_form": ["Si55–H78"], "bonds_to_break": ["Ge54–H78", "Si55–Si47", "Si55–Si48", "Si55–Ge54"]}, "outcome": "One saddle was found on the path. After that the new bonds are made, but what leaves had to be dragged off, and fell back when it was let go, so the path's end is no minimum. The path's end lies 2.13 eV above the saddle, so the whole step needs more than its barrier. The step's largest rise is from the surface before the step to the products apart.", "values": [{"quantity": "barrier, for a part of the step", "definition": "The energy of the saddle less that of the surface before the step.", "eV": {"r²SCAN+rVV10": 1.31, "HSE06-D3(BJ)": 1.34, "rev-vdW-DF2": 1.15, "RPBE": 1.18}, "agreement": "The slab's 3 methods with dispersion span 0.19 eV, or 15% of r²SCAN+rVV10's value.", "zero_point_term_to_add_eV": {"r²SCAN+rVV10": -0.06}}, {"quantity": "largest rise, with further reactions", "definition": "Each method's own largest rise from one state to a later one, between the reactants and the products, among the states that it calculated. In r²SCAN+rVV10 it's from the surface before the step to the products apart. It isn't that of the equation as written, since other bonds have changed too (in the surface after the step, Si43–Ge54 and Ge46–Ge54 parted).", "eV": {"r²SCAN+rVV10": 5.99, "HSE06-D3(BJ)": 6.06, "rev-vdW-DF2": 5.16, "RPBE": 4.66}, "agreement": "The slab's 3 methods with dispersion span 0.90 eV, or 15% of r²SCAN+rVV10's value.", "zero_point_term_to_add_eV": {"r²SCAN+rVV10": -0.19}}, {"quantity": "reaction energy, with further reactions", "definition": "The energy of the products apart less that of the surface before the step. It's negative where the step releases energy. The surface after is the lowest of 3 relaxed forms. It isn't that of the equation as written, since other bonds have changed too (in the surface after the step, Si43–Ge54 and Ge46–Ge54 parted).", "eV": {"r²SCAN+rVV10": 5.99, "HSE06-D3(BJ)": 6.06, "rev-vdW-DF2": 5.16, "RPBE": 4.66}, "agreement": "The slab's 3 methods with dispersion agree on the sign, and span 0.90 eV, or 15% of r²SCAN+rVV10's value. RPBE, without dispersion, has the same sign as r²SCAN+rVV10.", "zero_point_term_to_add_eV": {"r²SCAN+rVV10": -0.19}}, {"quantity": "reaction energy to the lowest product found", "definition": "The same equation's energy, to the lowest product of a separate search over sites and conformers, which a learned potential proposed and DFT relaxed. No path to that product was calculated. This case's series take this value. Its route or site: directly. In it Si47 is bonded to Ge38, Ge39 and Ge50; Si48 is bonded to Si35, Si40 and Ge56; Ge54 is bonded to Si43 and Ge46.", "eV": {"r²SCAN+rVV10": 6.12, "HSE06-D3(BJ)": 6.14, "rev-vdW-DF2": 5.29, "RPBE": 4.8}, "agreement": "The slab's 3 methods with dispersion agree on the sign, and span 0.85 eV, or 14% of r²SCAN+rVV10's value. RPBE, without dispersion, has the same sign as r²SCAN+rVV10."}], "notes": ["Where two minima follow each other on the path, the saddle between them wasn't located. They can differ in conformation or in bonding.", "No rate is given, since the barrier or the vibrations that were calculated don't support one."], "states": {"about": "All of these are r²SCAN+rVV10's, unless a key names another method. An atom's number is its place in the cell, and a bonded neighbour is any atom within about 1.3 times the sum of the covalent radii, which at a saddle can be a mere contact. Energies count from the surface before the step, with any arriving gas far away. An imaginary wavenumber is from DFT's curvature along a direction that the optimiser's model gave, so its size is roughly a lower limit. Stiff vibrations are the harmonic ones above 1300 cm⁻¹, of the atoms around the reacting bonds alone. A slab's gap and edges are those of the whole thin slab at its k-points, surface states and underside included, so they aren't the material's own. Those points omit Γ, so they can overstate even the slab's gap, and serve only to compare states. Where a molecule has no bound empty level, its LUMO is a state of its box. The dipole is the whole cell's, and is positive where its positive end is on top. Bader's charges are left out where their basins were doubtful, and on a slab with covalent bonds between like atoms, where their signs can mislead. Hirshfeld's are on another scale, and are usually several times smaller. ", "in_order": [{"state": "the surface before the step", "is": "a minimum", "energy_eV": 0.0, "lengths_Å": {"Si55–H78": 3.33, "Ge54–H78": 1.54, "Si55–Si47": 2.35, "Si55–Si48": 2.36, "Si55–Ge54": 2.46}, "stiff_vibrations_per_cm": [2057, 2083, 2085, 2155], "bonded_neighbours_Å": {"Si47": "Si55 2.35, Ge38 2.38, Ge50 2.40, Ge39 2.41", "Si48": "Si35 2.35, Si55 2.36, Si40 2.40, Ge56 2.41", "Ge54": "H78 1.54, Si43 2.40, Si55 2.46, Ge46 2.44", "Si55": "H79 1.49, Si47 2.35, Si48 2.36, Ge54 2.46", "H78": "Ge54 1.54"}, "hirshfeld_charges_e": {"Si47": 0.0, "Si48": 0.0, "Ge54": 0.06, "Si55": 0.07, "H78": -0.06}, "gap_eV": {"r²SCAN+rVV10": 1.68, "HSE06-D3(BJ)": 2.07}, "band_edges_from_the_vacuum_eV": {"r²SCAN+rVV10": {"highest_filled": -5.06, "lowest_empty": -3.38}, "HSE06-D3(BJ)": {"highest_filled": -5.26, "lowest_empty": -3.19}}, "dipole_e_Å": 0.01}, {"state": "the path's start", "is": "a minimum", "energy_eV": 0.0, "lengths_Å": {"Si55–H78": 3.34, "Ge54–H78": 1.54, "Si55–Si47": 2.35, "Si55–Si48": 2.36, "Si55–Ge54": 2.46}}, {"state": "the saddle", "is": "a saddle", "energy_eV": 1.31, "lengths_Å": {"Si55–H78": 1.99, "Ge54–H78": 1.6, "Si55–Si47": 2.35, "Si55–Si48": 2.35, "Si55–Ge54": 2.91}, "angles_deg": {"Ge54–H78–Si55": 108, "Si47–Si55–H78": 120, "Si48–Si55–H78": 119, "Ge54–Si55–H78": 31}, "imaginary_wavenumber_per_cm": 576, "stiff_vibrations_per_cm": [1795, 2084, 2088, 2133], "bonded_neighbours_Å": {"Si47": "Si55 2.35, Ge38 2.37, Ge50 2.40, Ge39 2.42", "Si48": "Si35 2.34, Si55 2.35, Si40 2.41, Ge56 2.41", "Ge54": "H78 1.60, Si43 2.41, Si55 2.91, Ge46 2.45", "Si55": "H79 1.50, Si47 2.35, Si48 2.35, Ge54 2.91", "H78": "Ge54 1.60"}, "hirshfeld_charges_e": {"Si47": 0.0, "Si48": 0.0, "Ge54": 0.02, "Si55": 0.1, "H78": -0.04}, "gap_eV": {"r²SCAN+rVV10": 1.7, "HSE06-D3(BJ)": 2.09}, "dipole_e_Å": -0.01}, {"state": "intermediate 1", "is": "a minimum", "energy_eV": 0.92, "lengths_Å": {"Si55–H78": 1.59, "Ge54–H78": 1.87, "Si55–Si47": 2.34, "Si55–Si48": 2.34, "Si55–Ge54": 3.4}}, {"state": "the path's end", "is": "no minimum, but the point to which the atoms were dragged", "energy_eV": 3.44, "lengths_Å": {"Si55–H78": 1.49, "Ge54–H78": 2.82, "Si55–Si47": 2.99, "Si55–Si48": 3.02, "Si55–Ge54": 3.98}}, {"state": "the surface after the step", "is": "a minimum", "stiff_vibrations_per_cm": [2078, 2080], "bonded_neighbours_Å": {"Si47": "Ge39 2.40, Ge50 2.40, Ge38 2.42, Ge54 2.42", "Si48": "Si35 2.38, Si40 2.39, Ge56 2.41, Ge54 2.43", "Ge54": "Si47 2.42, Si48 2.43"}, "hirshfeld_charges_e": {"Si47": -0.03, "Si48": -0.03, "Ge54": 0.07}, "gap_eV": {"r²SCAN+rVV10": 0.61, "HSE06-D3(BJ)": 0.88}, "band_edges_from_the_vacuum_eV": {"r²SCAN+rVV10": {"highest_filled": -5.11, "lowest_empty": -4.51}, "HSE06-D3(BJ)": {"highest_filled": -5.24, "lowest_empty": -4.36}}, "dipole_e_Å": -0.05, "other_bonds_since_the_reactants": "Si47–Ge54 and Si48–Ge54 formed, and Si43–Ge54 and Ge46–Ge54 parted"}, {"state": "the leaving gas", "is": "a molecule of SiH₂", "lengths_Å": {"Si55–H78": 1.52}, "stiff_vibrations_per_cm": [2036, 2038], "bonded_neighbours_Å": {"Si55": "H79 1.52, H78 1.52", "H78": "Si55 1.52"}, "hirshfeld_charges_e": {"Si55": 0.22, "H78": -0.11}, "homo_lumo_gap_eV": {"r²SCAN+rVV10": 2.24, "HSE06-D3(BJ)": 3.01}}]}, "structures": {"about": "Positions in Å of the reacting groups and the atoms that hold them, with the vacuum along +z. The minima and saddles are r²SCAN+rVV10's. The slab is periodic in its plane, so two bonded atoms may be printed a cell apart.", "the path's start": "Si35 13.84 11.06 12.37; Ge38 11.05 8.32 12.37; Ge39 8.34 11.06 12.64; Si40 11.11 13.83 12.59; Si43 15.15 9.78 13.85; Ge46 12.35 6.98 13.94; Si47 9.78 9.61 13.93; Si48 12.53 12.35 13.83; Ge50 8.80 7.78 15.14; Ge54 13.34 8.87 15.13; Si55 11.58 10.59 15.08; Ge56 14.32 13.24 15.16; H78 13.74 8.53 16.57; H79 11.24 11.00 16.47", "the saddle": "Si35 13.84 11.05 12.36; Ge38 11.04 8.32 12.35; Ge39 8.35 11.06 12.65; Si40 11.11 13.82 12.59; Si43 15.13 9.79 13.85; Ge46 12.33 7.00 13.93; Si47 9.79 9.59 13.93; Si48 12.55 12.34 13.83; Ge50 8.80 7.77 15.15; Ge54 13.66 8.55 15.29; Si55 11.59 10.58 15.06; Ge56 14.33 13.25 15.17; H78 12.77 9.48 16.23; H79 11.18 11.05 16.42", "the surface after the step": "Si35 13.78 11.00 12.40; Ge38 11.11 8.39 12.40; Ge39 8.32 11.06 12.63; Si40 11.11 13.84 12.57; Si43 14.96 9.56 13.83; Ge46 12.62 7.23 13.93; Si47 9.80 9.70 13.94; Si48 12.44 12.33 13.84; Ge50 8.85 7.82 15.10; Ge54 11.73 10.45 15.20; Ge56 14.29 13.20 15.13"}, "notes_on_the_results": {"doubts": ["By the surface after the step, Si43–Ge54 and Ge46–Ge54 parted too. The equation doesn't show that, and the energies include it."]}, "run_times": ["search for the step's paths with the learned potential PET-MAD and D3(BJ), 2 runs (80 atoms): 2,431 to 2,744 s each on 16 vCPUs (AMD EPYC).", "starts for a second search with the learned potential PET-MAD and D3(BJ), 2 runs (80 atoms): 146 to 229 s each on 8 vCPUs (AMD EPYC).", "searches for saddles and their ends with a learned potential, and not DFT, 2 runs (80 atoms): 78 to 94 s each on one shared H100.", "r²SCAN+rVV10 relaxation in VASP, with the learned potential PET-MAD choosing the steps, 6 runs (77 to 80 atoms): 278 to 984 s each on 32 vCPUs (AMD EPYC, Intel Xeon).", "r²SCAN+rVV10 single point in VASP, after a rough start in RPBE, 11 runs (77 to 80 atoms): 232 to 2,122 s each on 32 vCPUs (AMD EPYC, Intel Xeon).", "r²SCAN+rVV10 search for saddles and their ends in VASP, with the learned potential PET-MAD choosing the steps, 2 runs (80 atoms): 33,923 to 86,523 s each on 32 vCPUs (Intel Xeon).", "search for the lowest product with the learned potential PET-MAD and D3(BJ) (80 atoms): 122 s on 16 vCPUs (AMD EPYC).", "first guesses at the step's saddles with the learned potential PET-MAD and D3(BJ) (80 atoms): 198 s on 16 vCPUs (AMD EPYC).", "relaxations with a learned potential, and not DFT (77 atoms): 10 s on one shared H100.", "checks of the proposed structures with the learned potential PET-MAD and D3(BJ) (80 atoms): 20 s on 8 vCPUs (Intel Xeon).", "r²SCAN+rVV10 relaxation of a molecule in VASP, with the learned potential PET-MAD choosing the steps, 2 runs (3 atoms): 82 to 132 s each on 8 vCPUs (AMD EPYC).", "r²SCAN+rVV10 single point of a molecule in VASP, after a rough start in RPBE, 2 runs (3 atoms): 151 to 215 s each on 8 vCPUs (AMD EPYC).", "rev-vdW-DF2 single point in VASP, after a rough start in RPBE, 4 runs (77 to 80 atoms): 304 to 829 s each on 16 vCPUs (AMD EPYC, Intel Xeon).", "RPBE single point in VASP, after a rough start in RPBE, 4 runs (77 to 80 atoms): 142 to 534 s each on 16 vCPUs (AMD EPYC).", "HSE06-D3(BJ) single point in VASP, after a rough start in RPBE, 4 runs (77 to 80 atoms): 1,075 to 2,154 s each on 32 vCPUs (AMD EPYC).", "rev-vdW-DF2 single point of a molecule in VASP, after a rough start in RPBE, 2 runs (3 atoms): 102 to 136 s each on 8 vCPUs (AMD EPYC, Intel Xeon).", "RPBE single point of a molecule in VASP, after a rough start in RPBE, 2 runs (3 atoms): 58 to 71 s each on 8 vCPUs (AMD EPYC, Intel Xeon).", "HSE06-D3(BJ) single point of a molecule in VASP, after a rough start in RPBE, 2 runs (3 atoms): 78 to 111 s each on 8 vCPUs (AMD EPYC, Intel Xeon).", "r²SCAN+rVV10 force constants by finite differences in VASP, 3 runs (77 to 80 atoms): 4,884 to 8,757 s each on 32 vCPUs (AMD EPYC).", "r²SCAN+rVV10 force constants by finite differences in VASP, 2 runs (3 atoms): 442 to 467 s each on 8 vCPUs (AMD EPYC, Intel Xeon)."]}